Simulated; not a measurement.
{"formula": "La2Pd4SnSi3", "space_group": "P-4m2", "property": "optical response and colour of a metal", "method": {"name": "r²SCAN", "program": "dft", "known_error": "In our tests on 21 metals, its reflectance near 633 nm missed the measured one by 4 percentage points in the median, but by 19 to 28 in copper, TiN and AuAl₂, and in an earlier test by 38 in VN."}, "notes": ["The spectrum is that of independent particles, without local fields or spin–orbit coupling. The free electrons' damping isn't calculated, but taken as 0.1 eV. The transitions between bands are smeared by 0.1 eV, and their lifetimes, which would smooth peaks and dips, are left out.", "A reflectance is a flat surface's at normal incidence, and the colour is that of its mirror reflection in daylight. They and ε are means over polarisations. The film is free-standing and has that mean ε, and the sunlight is AM1.5G. The sphere is far smaller than the wavelength, and a value for a range is a mean over photon energy. The dip is the lowest clear local minimum from 390 to 750 nm, and its place is only rough.", "r²SCAN misplaces the f levels of La, so the transitions from or to them are unreliable.", "The lowest plasmon is taken as the first energy at which ε₁ rises through zero with an ε₂ under 2, or under 5 if that zero is sharp. The strongest peak of energy loss can lie far higher. Over 8 eV ε₁ often grazes zero, so the plasmon can be many eV wide, and another zero could have counted. Its energy hasn't been tested against measurement."], "values": {"unscreened_plasma_energy_of_free_electrons_eV": 4.75, "least_unscreened_plasma_energy_over_polarisations_eV": 3.49, "polarisation_of_plasmon_and_onset": "across c", "lowest_plasmon_eV": 14.2, "interband_onset_eV": null, "reflectance_percent": {"450 nm": 43, "550 nm": 52, "633 nm": 52, "650 nm": 53}, "permittivity_at_633_nm": {"ε1": -2.5, "ε2": 14}, "dip_in_reflectance": {"wavelength_nm": 400, "reflectance_percent": 31}, "interband_ε2": {"0.5 eV": 50, "0.75 eV": 36, "1 eV": 26, "1.25 eV": 19, "1.5 eV": 14, "2 eV": 14, "3 eV": 6.4, "5 eV": 7.7}, "plasmonic_quality_−ε1/ε2_at_633_nm": 0.18, "colour_CIELAB": {"L*": 77, "a*": -4, "b*": 10, "C*": 10}, "sunlight_absorbed_by_an_opaque_piece_percent": 41, "daylight_through_a_10_nm_film_percent": 35, "width_of_hyperbolic_range_eV": 0.0, "absorption_of_a_small_sphere_in_water_um2_per_um3": {"400 to 700 nm": 25, "700 to 1350 nm": 7.2}, "mean_interband_ε2_from_800_to_2500_nm": 28}, "structure": {"cell": {"a": 4.334, "c": 10.341}, "sites": [["La", "2g", 0, 0.5, 0.2421], ["Pd", "1a", 0, 0, 0], ["Pd", "1b", 0.5, 0.5, 0], ["Pd", "2g", 0, 0.5, 0.6441], ["Sn", "1c", 0.5, 0.5, 0.5], ["Si", "1d", 0, 0, 0.5], ["Si", "2g", 0, 0.5, 0.8801]], "relaxed_in": "r²SCAN", "starting_structure": "a calculated one from the Alexandria database"}, "ground_state": {"method": "r²SCAN", "program": "dft", "energy_above_hull_meV_per_atom": 47, "magnetic_order": "none"}, "notes_on_the_results": {"notes": ["The free electrons' plasma energy is 4.75 eV (5.3 across c and 3.5 along c). The plasmon is given for light polarised across c, where the crystal conducts best. That polarisation's ε₁ first rises through zero at 2.99 eV, but with an ε₂ of 5.7 that is too damped to count as a plasmon. The lowest zero that is sharp, or has little loss, is the plasmon at 14.20 eV.", "Up to 8 eV, the mean ε₂ of the transitions between bands has a local peak of 9.8 at 4.2 eV. For light polarised across c, the ε₂ of the transitions between bands is already over 1 at 0.3 eV, the lowest energy that is looked at, so no onset is given. A clear window, in which it stays under 1 just above the plasmon, is looked for only where the plasmon lies under 5 eV.", "At 633 nm, depending on the polarisation, it reflects 54% across c and 47% along c, a contrast of 7 points.", "Between 0.5 and 5 eV, a small sphere of it in water absorbs with its most prominent peak at 2.86 eV, where its cross-section for each volume is 38 μm² per μm³ and ε is −1.7 + 6.2i for the polarisation that absorbs most. By 5 eV that cross-section has risen further, to 52. The sphere's plasmon needs ε₁ near −3.5 and a small ε₂.", "From 2.11 eV to 2.98 eV, ε₁ is negative for one polarisation and positive for another, and that is the widest of several such stretches. But to count as hyperbolic it has to be larger in size than ε₂ in both, and no such range is 0.05 eV wide. Within that stretch it comes nearest at 2.81 eV, where ε is −2.3 + 6.6i across c and 2.6 + 7.8i along c."]}, "run_times": {"this_property": ["r²SCAN single point with independent-particle optics (10 atoms, 294 k-points, 147-point k-mesh for the optics, 164 bands, k·p interpolation between the k-points): 2.0 min on 4 vCPUs (AMD EPYC)."]}}